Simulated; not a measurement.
{"formula": "SrCa14Y", "space_group": "Amm2", "property": "Bader charges", "method": {"name": "r²SCAN, with Bader's analysis of the density", "program": "our DFT code", "known_error": "In our tests on over 100 crystals, our DFT code's and VASP's mean charges of an element differed by 0.01 e in the median, and by about 0.3 e at most, in perchlorates, where our DFT code's match a calculation with all the electrons."}, "notes": ["A Bader charge is not an oxidation state: in a salt it's usually smaller, and in an alloy it also counts how the atoms share the space.", "Our own script averages the atoms' charges, and gives any maximum of the density on a bond between two like atoms of a non-metal or metalloid to those atoms.", "Electrons between the atoms, as in an electride, count as an atom's unless the density has a maximum there.", "The remaining notes are on the crystal's structure and ground state.", "r²SCAN can give a metal moments that are too large, or that the real one lacks, and can choose the wrong order."], "caution": "Some of these results are doubtful; see the notes after them.", "structure": {"cell": {"a": 12.897, "b": 7.872, "c": 13.6}, "sites": [["Sr", "2a", 0, 0, 0], ["Ca", "2b", 0.5, 0, 0.1671], ["Ca", "2b", 0.5, 0, 0.6663], ["Ca", "4c", 0.2447, 0, 0.336], ["Ca", "4c", 0.2521, 0, 0.8329], ["Ca", "4d", 0, 0.2483, 0.7506], ["Ca", "4e", 0.5, 0.2487, 0.4166], ["Ca", "8f", 0.2488, 0.2453, 0.5831], ["Y", "2a", 0, 0, 0.5016]], "relaxed_in": "r²SCAN", "starting_structure": "a calculated one from the Alexandria database"}, "values": {"mean_charges_e": {"Sr": 0.81, "Ca": null, "Y": -3.65}, "mean_basin_volumes_Å3": {"Sr": 31.7, "Ca": 36.9, "Y": 108.8}, "electrons_outside_the_atoms_per_formula_unit": null}, "ground_state": {"method": "r²SCAN", "program": "our DFT code", "energy_above_hull_meV_per_atom": 30, "magnetic_order": "antiferromagnetic"}, "notes_on_the_results": {"notes": ["The density has maxima away from the nuclei, whose 1.77 electrons per formula unit belong to no atom.", "Some are so faint that a small change of the density could remove them. Ca has +0.33 e with them and about +0.20 without, so its charge is not settled.", "The basins leave out 5% of the cell, where the density is under 0.001 electrons per bohr³ or belongs to no atom.", "The remaining notes are on the crystal's structure and ground state.", "In its magnetic order, a distortion shifts atoms by up to 0.07 Å, which is averaged out in the structure that is given."]}, "run_times": {"this_property": ["Our DFT code, r²SCAN single point with Bader charges, with its SCF unconverged (64 atoms, 60 k-points, spin-polarised): 44 min on 32 vCPUs (AMD EPYC).", "Our DFT code, r²SCAN single point with Bader charges (64 atoms, 60 k-points, spin-polarised): 2.3 h on 32 vCPUs (Intel Xeon).", "Together these used 96 vCPU-hours."]}}